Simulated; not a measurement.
{"material": "amorphous Si₇₀Al₁₃Zr₉Y₈ oxynitride with 38% N", "family": "silicate glasses and oxynitrides", "design": {"base": "Si", "second": "Y", "second_percent": 8, "third": "Al", "third_percent": 13, "fourth": "Zr", "fourth_percent": 9, "nitrogen": 38}, "nominal_atomic_percent": {"Al": 5.01, "N": 23.34, "O": 38.08, "Si": 27.0, "Y": 3.09, "Zr": 3.47}, "method": "One cell of this glass, which learned potentials quenched from the melt and DFT then relaxed. One cell's values scatter about the glass's. Springs kept the hot anions from pairing. So fast a quench leaves more disorder than a real glass has, and the composition may really crystallise or unmix. VASP then calculated the cells in r²SCAN+rVV10 at one k-point, without spin. A learned potential proposes how the ions follow a strain or a field, and directions in which it slides are pinned. That can leave one cell's modulus a fifth too high. The moduli are Voigt's averages, an upper bound. Neighbours are counted within 1.32 times the cation's usual distance to its three nearest anions, and their means are over the cations. The mean bond length averages each kind of bond's median. The formation energy is from the elements' crystals and molecules, with no correction. The electrons' responses are plain r²SCAN's. The spectrum is of independent electrons on a finer mesh, with the empty bands raised by HSE06's shift. Tauc's line is fitted where α is 30,000 to 200,000 per cm, and no gap is given where it ends well below the cells' lowest transitions. The index is at 633 nm, from ε∞ in a finite field, with that spectrum's dispersion.", "check_against_measurements": {"summary": "Against measurements on dense films and bulk glasses of oxides and oxynitrides, this method's mean error, and its root-mean-square error in a change, were: density 1% low and 5% (45 cases); Young's modulus 18% low and 21% (29 cases); index 1% high and 3% (34 cases); dielectric constant κ 3% low and 37% (76 cases); Tauc gap 13% low and 23% (31 cases, and 1 with no value). Over amorphous materials of all sorts, they were 1% high and 2% for 50 bond lengths, and 1% high and 13% for 53 coordination numbers. No formation energy or thermal conductivity was compared.", "properties": {"density": {"bar": "met", "least_change_taken_as_resolved": "12%"}, "Young's modulus": {"bar": "missed, with an error in a change of 21% (23% among films), against a bar of 11% and 64% for predicting no change", "least_change_taken_as_resolved": "26%"}, "refractive index": {"bar": "missed, with an error in a change of 4.1% among films, against a bar of 3.5% and 19% for predicting no change", "least_change_taken_as_resolved": "7%"}, "dielectric constant κ": {"bar": "missed, with an error in a change of 37% (45% among films), against a bar of 15% and 90% for predicting no change", "least_change_taken_as_resolved": "45%"}, "Tauc gap": {"bar": "missed, with an error in a change of 23%, against a bar of 9% and 39% for predicting no change", "least_change_taken_as_resolved": "26%"}, "mean bond length": {"bar": "missed, with an error in a change of 2.7% among films, against a bar of 2% and 22% for predicting no change", "least_change_taken_as_resolved": "4%"}, "mean coordination number": {"bar": "missed, with an error in a change of 13% (15% among films), against a bar of 10% and 69% for predicting no change", "least_change_taken_as_resolved": "17%"}}}, "atoms_in_the_cell": {"Al": 5, "N": 24, "O": 38, "Si": 28, "Y": 3, "Zr": 3}, "density_g_per_cm3": 3.232, "youngs_modulus_gpa": 127.784, "mean_coordination": 4.41, "mean_bond_length_angstrom": 1.84, "formation_energy_ev_per_atom": -2.282, "bulk_modulus_gpa": 112.805, "shear_modulus_gpa": 48.728, "failures": [], "structure_from_the_learned_potential": {"cubic_cell_side_angstrom": 10.731, "positions_angstrom": {"Al": [[8.875, 9.651, 7.845], [7.746, 3.227, 0.984], [2.658, 7.635, 4.651], [5.558, 4.717, 1.3], [4.864, 3.655, 9.206]], "N": [[6.265, 10.4, 1.018], [3.169, 7.869, 6.409], [9.382, 6.215, 5.517], [1.118, 6.779, 4.633], [4.988, 4.82, 5.194], [2.844, 0.235, 7.626], [7.868, 2.179, 7.451], [4.058, 2.157, 9.421], [8.577, 10.317, 9.586], [10.607, 10.188, 7.217], [10.12, 1.885, 9.5], [5.778, 7.102, 6.74], [5.316, 9.662, 5.535], [0.052, 2.138, 6.759], [7.211, 5.148, 6.998], [1.825, 7.689, 2.29], [0.896, 6.518, 7.487], [7.238, 6.149, 4.245], [6.015, 0.158, 9.031], [4.508, 4.948, 7.983], [1.27, 3.81, 8.51], [9.752, 0.647, 4.667], [6.334, 6.693, 9.307], [1.023, 2.665, 2.465]], "O": [[6.828, 7.653, 0.922], [0.26, 5.357, 2.404], [6.956, 0.415, 4.029], [9.721, 7.513, 3.133], [2.136, 10.195, 1.68], [4.22, 8.63, 1.538], [8.294, 7.992, 7.707], [3.045, 9.3, 4.065], [1.545, 0.387, 5.229], [3.649, 2.195, 1.364], [8.239, 3.588, 4.965], [9.203, 3.407, 1.877], [6.612, 3.694, 9.247], [7.209, 5.068, 0.698], [3.144, 1.144, 3.486], [4.587, 4.977, 10.521], [3.305, 3.757, 3.516], [0.309, 4.08, 0.155], [3.444, 7.111, 9.089], [1.007, 6.866, 10.356], [1.822, 8.73, 8.51], [3.528, 10.663, 10.176], [7.556, 1.748, 0.112], [8.014, 8.707, 4.854], [6.2, 8.809, 3.133], [4.545, 7.264, 4.448], [1.664, 1.847, 10.631], [6.176, 3.176, 1.888], [7.702, 10.603, 6.733], [0.683, 10.333, 9.732], [5.038, 5.75, 2.519], [2.831, 2.988, 6.098], [4.942, 2.117, 4.807], [8.906, 6.417, 10.02], [10.024, 0.288, 1.116], [0.713, 4.456, 5.843], [9.229, 4.029, 8.26], [5.148, 1.206, 7.109]], "Si": [[1.327, 3.361, 6.855], [4.754, 8.144, 5.934], [5.532, 6.001, 3.996], [7.092, 6.988, 7.796], [2.326, 7.394, 7.761], [7.612, 3.809, 8.036], [3.21, 1.472, 10.674], [6.666, 9.575, 4.479], [4.701, 6.1, 9.244], [9.976, 0.321, 10.259], [8.08, 5.123, 5.377], [2.644, 2.5, 2.72], [0.013, 3.869, 1.831], [2.861, 8.994, 2.491], [0.123, 0.59, 5.951], [8.627, 7.284, 4.329], [1.325, 10.233, 8.164], [5.436, 5.403, 6.696], [0.762, 2.882, 9.817], [5.903, 8.867, 1.543], [0.555, 6.838, 3.022], [9.618, 2.385, 7.987], [4.286, 0.634, 8.645], [0.346, 6.038, 5.922], [7.44, 6.517, 10.648], [6.677, 0.801, 7.627], [7.116, 0.233, 10.38], [3.999, 3.436, 4.961]], "Y": [[0.468, 0.491, 2.842], [2.122, 8.656, 10.693], [5.438, 1.254, 2.542]], "Zr": [[3.596, 0.46, 5.569], [8.17, 1.58, 5.191], [0.029, 5.717, 9.312]]}}, "structure_relaxed_by_dft": {"cubic_cell_side_angstrom": 10.732, "positions_angstrom": {"Al": [[8.887, 9.656, 7.842], [7.736, 3.228, 0.985], [2.661, 7.649, 4.655], [5.543, 4.712, 1.307], [4.856, 3.654, 9.201]], "N": [[6.272, 10.377, 1.012], [3.164, 7.891, 6.419], [9.386, 6.207, 5.513], [1.118, 6.797, 4.636], [5.001, 4.811, 5.196], [2.847, 0.229, 7.618], [7.871, 2.185, 7.462], [4.063, 2.146, 9.424], [8.579, 10.329, 9.578], [10.608, 10.197, 7.209], [10.12, 1.895, 9.503], [5.781, 7.109, 6.751], [5.33, 9.666, 5.553], [0.06, 2.143, 6.757], [7.214, 5.154, 7.002], [1.815, 7.709, 2.294], [0.89, 6.52, 7.489], [7.234, 6.152, 4.254], [6.012, 0.138, 9.025], [4.499, 4.956, 7.986], [1.272, 3.807, 8.51], [9.751, 0.649, 4.654], [6.333, 6.699, 9.318], [1.019, 2.663, 2.469]], "O": [[6.826, 7.627, 0.949], [0.266, 5.359, 2.405], [6.963, 0.407, 4.018], [9.72, 7.511, 3.13], [2.151, 10.215, 1.674], [4.216, 8.622, 1.538], [8.305, 7.993, 7.715], [3.056, 9.314, 4.067], [1.549, 0.397, 5.227], [3.65, 2.196, 1.363], [8.23, 3.583, 4.979], [9.199, 3.413, 1.866], [6.606, 3.685, 9.239], [7.2, 5.051, 0.691], [3.145, 1.15, 3.489], [4.585, 4.978, 10.526], [3.313, 3.756, 3.512], [0.321, 4.08, 0.158], [3.442, 7.118, 9.096], [1.001, 6.874, 10.356], [1.816, 8.731, 8.512], [3.522, 10.65, 10.166], [7.535, 1.74, 0.127], [8.021, 8.71, 4.844], [6.178, 8.811, 3.142], [4.529, 7.255, 4.468], [1.666, 1.843, 10.63], [6.171, 3.177, 1.902], [7.719, 10.615, 6.73], [0.679, 10.333, 9.729], [5.037, 5.762, 2.516], [2.843, 2.975, 6.095], [4.957, 2.109, 4.796], [8.903, 6.411, 10.021], [10.023, 0.294, 1.118], [0.732, 4.461, 5.84], [9.235, 4.049, 8.264], [5.155, 1.225, 7.109]], "Si": [[1.335, 3.361, 6.855], [4.754, 8.152, 5.95], [5.528, 6.006, 3.997], [7.092, 6.997, 7.807], [2.322, 7.395, 7.764], [7.616, 3.817, 8.036], [3.21, 1.463, 10.674], [6.665, 9.574, 4.485], [4.701, 6.103, 9.247], [9.977, 0.329, 10.258], [8.078, 5.123, 5.38], [2.643, 2.502, 2.715], [0.015, 3.87, 1.833], [2.861, 9.003, 2.491], [0.122, 0.598, 5.939], [8.629, 7.278, 4.328], [1.323, 10.233, 8.159], [5.435, 5.408, 6.7], [0.768, 2.881, 9.818], [5.899, 8.851, 1.548], [0.555, 6.842, 3.024], [9.629, 2.396, 7.987], [4.286, 0.627, 8.639], [0.35, 6.041, 5.918], [7.435, 6.507, 10.656], [6.684, 0.805, 7.634], [7.115, 0.218, 10.379], [4.013, 3.43, 4.954]], "Y": [[0.465, 0.478, 2.842], [2.127, 8.664, 10.691], [5.46, 1.239, 2.516]], "Zr": [[3.599, 0.468, 5.562], [8.161, 1.57, 5.199], [0.027, 5.713, 9.313]]}}, "run_times": ["melt and quench on the learned potential PET-MAD-S 1.6, 6 runs (96 to 104 atoms): 4,380 to 7,836 s each on 4 vCPUs (AMD EPYC).", "r²SCAN+rVV10 relaxation in VASP, 6 runs (96 to 104 atoms): 225 to 568 s each on 16 vCPUs (AMD EPYC, Intel Xeon).", "r²SCAN response to a field in VASP, 4 runs (96 to 101 atoms): 762 to 1,290 s each on 16 vCPUs (AMD EPYC, Intel Xeon).", "r²SCAN+rVV10 force constants in VASP, 4 runs (96 to 101 atoms): 482 to 624 s each on 16 vCPUs (AMD EPYC, Intel Xeon).", "r²SCAN+rVV10 elastic constants in VASP, 6 runs (96 to 104 atoms): 683 to 1,411 s each on 16 vCPUs (AMD EPYC, Intel Xeon).", "HSE06 levels in VASP, 4 runs (96 to 101 atoms): 118 to 177 s each on 16 vCPUs (AMD EPYC).", "r²SCAN optical spectrum in VASP, 4 runs (96 to 101 atoms): 327 to 617 s each on 16 vCPUs (AMD EPYC, Intel Xeon)."]}